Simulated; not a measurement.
{"formula": "CaFe2O4", "space_group": "I4_1/amd", "property": "band gap", "method": {"name": "HSE06, without phonons or spin–orbit coupling", "program": "dft", "known_error": "In our tests on 44 magnetic insulators of 3d metals, HSE06 missed the measured gap, mostly an edge of absorption, by 0.7 eV on average, and was usually too wide."}, "notes": ["Whether the gap is direct is judged in the zone of the magnetic cell, which is twice as large as the crystal's primitive cell and folds its bands.", "Excitations within a partly filled d shell can absorb light far below this gap.", "The remaining notes are on the crystal's structure and ground state.", "r²SCAN+U can choose the wrong magnetic order, or give one to a crystal that really has none."], "caution": "The crystal's structure or ground state is in some doubt; see the notes after the results.", "structure": {"origin_choice": 2, "cell": {"a": 6.252, "c": 8.735}, "sites": [["Ca", "4a", 0, 0.75, 0.125], ["Fe", "8d", 0, 0, 0.5], ["O", "16h", 0, 0.0373, 0.2667]], "relaxed_in": "r²SCAN+U (U = 2.5 eV on Fe)", "starting_structure": "a calculated one from the Materials Project"}, "values": {"band_gap_eV": 3.44, "gap_type": "direct", "least_direct_gap_eV": 3.44, "sizes_of_the_largest_moments_within_atomic_spheres_μB": {"Fe": 4.07}}, "measured": ["Measured on CaFe2O4 (orthorhombic, Pnma): band gap 1.9 eV.", "Measured on CaFe2O4 (Pnma): band gap 1.9 eV (p-type).", "Measured on CaFe2O4 (Pnma): ordered moment 4 μB (for Fe, 4.2 K)."], "ground_state": {"method": "r²SCAN+U", "program": "dft", "energy_above_hull_meV_per_atom": 84, "band_gap_eV": 2.45, "magnetic_order": "antiferromagnetic"}, "notes_on_the_results": {"notes": ["The remaining notes are on the crystal's structure and ground state.", "The crystal's relaxation began in space group P-1 with 14 atoms in the primitive cell, and ended within 0.03 Å of the higher symmetry of space group I4_1/amd.", "The crystal lies 84 meV per atom above another structure of this formula, one from the Materials Project in space group Pnma."]}, "run_times": {"this_property": ["HSE06 single point with band energies (28 atoms, 24 k-points, bands at 6 k-points, spin-polarised): 1.7 min on 16 vCPUs (Intel Xeon)."]}}